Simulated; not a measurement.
{"formula": "Cu6Al", "space_group": "R-3", "property": "Bader charges", "method": {"name": "r²SCAN, with Bader's analysis of the density", "program": "our DFT code", "known_error": "In our tests on over 100 crystals, our DFT code's and VASP's mean charges of an element differed by 0.01 e in the median, and by about 0.3 e at most, in perchlorates, where our DFT code's match a calculation with all the electrons."}, "notes": ["A Bader charge is not an oxidation state: in a salt it's usually smaller, and in an alloy it also counts how the atoms share the space.", "Our own script averages the atoms' charges, and gives any maximum of the density on a bond between two like atoms of a non-metal or metalloid to those atoms.", "Electrons between the atoms, as in an electride, count as an atom's unless the density has a maximum there."], "structure": {"cell": {"a": 10.684, "c": 2.529}, "sites": [["Cu", "18f", 0.0505, 0.241, 0.6392], ["Al", "3a", 0, 0, 0]], "relaxed_in": "r²SCAN", "starting_structure": "a calculated one from the Alexandria database"}, "values": {"mean_charges_e": {"Cu": -0.2, "Al": 1.18}, "mean_basin_volumes_Å3": {"Cu": 12.4, "Al": 8.9}}, "ground_state": {"method": "r²SCAN", "program": "our DFT code", "energy_above_hull_meV_per_atom": 73, "magnetic_order": "none"}, "run_times": {"this_property": ["Our DFT code, r²SCAN single point with Bader charges (7 atoms, 1,280 k-points): 51 s on 4 vCPUs (Intel Xeon)."]}}